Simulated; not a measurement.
{"formula": "NaUI6", "space_group": "C2", "property": "Bader charges", "method": {"name": "r²SCAN+U (U = 1 eV on uranium), with Bader's analysis of the density", "program": "our DFT code", "known_error": "In our tests on over 100 crystals, our DFT code's and VASP's mean charges of an element differed by 0.01 e in the median, and by about 0.3 e at most, in perchlorates, where our DFT code's match a calculation with all the electrons."}, "notes": ["A Bader charge is not an oxidation state: in a salt it's usually smaller, and in an alloy it also counts how the atoms share the space.", "Our own script averages the atoms' charges, and gives any maximum of the density on a bond between two like atoms of a non-metal or metalloid to those atoms.", "The values leave out spin–orbit coupling.", "The remaining notes are on the crystal's structure and ground state.", "The ground state's moments on uranium are the spins alone, without the orbital moments that spin–orbit coupling brings. The real moments on uranium, and their order, may be quite different, or they may vanish.", "In our tests on UO₂, CeO₂ and CeF₃, the gap in r²SCAN+U was about 1 to 3 eV too narrow (against the measured gaps in Chen and Kaltsoyannis, J. Phys. Chem. C 126, 11426, 2022; Lukens et al., Chemical Science, 2023; and Itoh et al., Journal of Luminescence, 2009).", "r²SCAN+U can choose the wrong magnetic order, or give one to a crystal that really has none."], "caution": "The crystal's structure or ground state is in some doubt; see the notes after the results.", "structure": {"cell": {"a": 7.672, "b": 13.221, "c": 7.646, "beta": 110.25}, "sites": [["Na", "2a", 0, 0, 0], ["U", "2b", 0, 0.168, 0.5], ["I", "4c", 0.2339, 0.3234, 0.7419], ["I", "4c", 0.2388, 0.0097, 0.737], ["I", "4c", 0.2411, 0.1693, 0.2736]], "relaxed_in": "r²SCAN+U (U = 1 eV on uranium)", "starting_structure": "a calculated one, made by putting other elements into a structure from the Materials Project or the Crystallography Open Database and relaxing it with the learned potential PET-OMat"}, "values": {"mean_charges_e": {"Na": 0.87, "U": 2.02, "I": -0.48}, "mean_basin_volumes_Å3": {"Na": 10.4, "U": 20.7, "I": 54.0}}, "ground_state": {"method": "r²SCAN+U", "program": "our DFT code", "energy_above_hull_meV_per_atom": 35, "magnetic_order": "antiferromagnetic"}, "notes_on_the_results": {"notes": ["The basins leave out 2% of the cell, where the density is under 0.001 electrons per bohr³.", "The remaining notes are on the crystal's structure and ground state.", "Another structure of this formula, one built by analogy with a form of BaUI₆, in space group C2/c, lies 17 meV per atom below the crystal."]}, "run_times": {"this_property": ["Our DFT code, r²SCAN+U single point with Bader charges (16 atoms, 75 k-points, spin-polarised): 2.2 min on 16 vCPUs (Intel Xeon)."]}}